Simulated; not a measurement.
{"formula": "C22H28I4N4O2PtS2", "space_group": "P-1", "property": "Bader charges", "method": {"name": "r²SCAN+rVV10, with Bader's analysis of the density", "program": "our DFT code", "known_error": "In our tests on over 100 crystals, our DFT code's and VASP's mean charges of an element differed by 0.01 e in the median, and by about 0.3 e at most, in perchlorates, where our DFT code's match a calculation with all the electrons."}, "notes": ["Sites are numbered by element in the order of the structure's list, and are given only where an element's atoms differ by 0.05 e or more.", "A Bader charge is not an oxidation state: in a salt it's usually smaller, and in an alloy it also counts how the atoms share the space.", "Our own script averages the atoms' charges, and gives any maximum of the density on a bond between two like atoms of a non-metal or metalloid to those atoms.", "The values leave out spin–orbit coupling.", "The remaining notes are on the crystal's structure and ground state.", "With spin–orbit coupling a gap in r²SCAN+rVV10 is usually too narrow, so it needn't be nearer the real one than the gap without."], "caution": "The crystal's structure or ground state is in some doubt; see the notes after the results.", "structure": {"cell": {"a": 8.438, "b": 9.267, "c": 9.941, "alpha": 76.25, "beta": 78.73, "gamma": 85.98}, "sites": [["N", "2i", 0.0126, 0.6704, 0.7187], ["N", "2i", 0.1026, 0.0944, 0.2844], ["H", "2i", 0.0333, 0.3186, 0.3711], ["H", "2i", 0.0448, 0.4924, 0.8848], ["H", "2i", 0.0577, 0.7122, 0.371], ["H", "2i", 0.1235, 0.6793, 0.2005], ["H", "2i", 0.1204, 0.0107, 0.2329], ["H", "2i", 0.1443, 0.5386, 0.3497], ["H", "2i", 0.1636, 0.468, 0.5801], ["H", "2i", 0.1782, 0.3278, 0.7308], ["H", "2i", 0.2245, 0.5674, 0.7763], ["H", "2i", 0.2687, 1.0031, 0.6431], ["H", "2i", 0.3124, 0.8726, 0.2495], ["H", "2i", 0.4431, 0.7884, 0.7277], ["H", "2i", 0.446, 0.382, 0.4285], ["H", "2i", 0.486, 0.6623, 0.3326], ["Pt", "1a", 0, 0, 0], ["C", "2i", 0.0145, 0.2142, 0.2233], ["C", "2i", 0.0647, 0.6296, 0.3082], ["C", "2i", 0.1019, 0.5371, 0.7752], ["C", "2i", 0.1035, 0.4225, 0.6886], ["C", "2i", 0.1724, 0.0839, 0.4019], ["C", "2i", 0.2742, 0.9504, 0.4433], ["C", "2i", 0.3145, 0.926, 0.5772], ["C", "2i", 0.3362, 0.8541, 0.3558], ["C", "2i", 0.4132, 0.8064, 0.6236], ["C", "2i", 0.436, 0.7346, 0.4025], ["C", "2i", 0.4744, 0.7104, 0.536], ["O", "2i", 0.1492, 0.1812, 0.4692], ["S", "2i", 0.0636, 0.7835, 0.9229], ["I", "2i", 0.3079, 0.0539, 0.9368], ["I", "2i", 0.4318, 0.3696, 0.9885]], "relaxed_in": "r²SCAN+rVV10", "starting_structure": "a measured one from the Crystallography Open Database"}, "values": {"mean_charges_e": {"N": -1.3, "H": 0.11, "Pt": 0.07, "C": 0.23, "O": -1.21, "S": 0.1, "I": -0.16}, "charges_of_unlike_sites_e": {"H1": 0.51, "H2": 0.05, "H3": 0.02, "H4": 0.01, "H5": 0.46, "H6": -0.01, "H7": 0.0, "H8": 0.04, "H9": 0.05, "H10": 0.1, "H11": 0.06, "H12": 0.07, "H13": 0.05, "H14": 0.06, "C1": 0.89, "C2": -0.02, "C3": 0.35, "C4": 0.03, "C5": 1.45, "C6": -0.03, "C7": -0.02, "C8": -0.04, "C9": -0.02, "C10": -0.02, "C11": -0.03, "I1": -0.19, "I2": -0.12}, "mean_basin_volumes_Å3": {"N": 13.4, "H": 6.3, "Pt": 25.0, "C": 9.6, "O": 17.9, "S": 24.5, "I": 45.7}}, "ground_state": {"method": "r²SCAN+rVV10", "program": "our DFT code", "energy_above_hull_meV_per_atom": 187, "magnetic_order": "none"}, "notes_on_the_results": {"notes": ["The remaining notes are on the crystal's structure and ground state.", "In our tests on crystals of molecules, so narrow a gap in r²SCAN+rVV10 was typically 25 to 40% narrower than HSE06's."]}, "run_times": {"this_property": ["Our DFT code, r²SCAN+rVV10 single point with Bader charges (63 atoms, 60 k-points): 40 s on 16 vCPUs (AMD EPYC)."]}}